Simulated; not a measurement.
{"series": "insertion in a surface bond, as the crystal changes (reaction: GeCl₂(g) + H* → GeHCl₂*; face: (111); cover of the other sites: H)", "what_changes": "the crystal", "about": "These values are gathered from the members' own records, and the series may have further members that aren't given here. A pair of members is compared in the methods that have both. The methods disagree on it if two put it in opposite orders, each by more than any stated margin, and it's otherwise too close to tell if one is within that margin. Signs are counted likewise. A percentage is null where the mean size is within the margin. Agreement between methods doesn't show that they're right.", "quantities": [{"quantity": "the barrier from the lowest earlier minimum on the surface to the saddle, in eV", "methods_and_checks": ["Plane-wave PAW DFT on slabs in the DFT code, with no zero-point terms. A learned potential proposed the structures, r²SCAN+rVV10 converged them, and any other method is a single point on those. This sort of step hasn't been checked against measurements. Where 17 of our saddles' energies from the gas were set against experiments, mostly for small molecules on silicon and metals, r²SCAN+rVV10 was off by 0.38 eV on average (70% of their mean size), and too low in 16. On the same structures the error was 0.30 eV (55%) in rev-vdW-DF2, 0.28 eV (51%) in RPBE. RPBE has no dispersion term, so can put a state that dispersion binds, as it does a large adsorbed molecule, far too high. The methods' agreement is therefore also counted without it. A value “on a cluster” is a hybrid's on the slab, corrected to the named method on a cluster that is cut from it, and so isn't independent of that hybrid's."], "members": [{"member": "Ge, at a surface Ge atom", "r²SCAN+rVV10": 1.01, "CCSD(T) on a cluster": 1.09, "HSE06-D3(BJ)": 1.06, "rev-vdW-DF2": 1.06, "RPBE": 1.16, "ωB97M-V on a cluster": 1.16}, {"member": "Si, at a surface Si atom", "r²SCAN+rVV10": 1.03, "CCSD(T) on a cluster": 1.13, "HSE06-D3(BJ)": 1.09, "rev-vdW-DF2": 1.16, "RPBE": 1.29, "ωB97M-V": 1.22}], "agreement": {"margin": 0.03, "all methods but CCSD(T) on a cluster and RPBE and ωB97M-V on a cluster": {"on_each_member's_sign": {"agree": 2, "disagree": 0}, "on_each_pair's_order": {"agree": 0, "disagree": 0, "too_close_to_tell": 1}}, "all methods": {"on_each_member's_sign": {"agree": 2, "disagree": 0}, "on_each_pair's_order": {"agree": 0, "disagree": 0, "too_close_to_tell": 1}}, "HSE06-D3(BJ) against r²SCAN+rVV10": {"on_each_member's_sign": {"agree": 2, "disagree": 0}, "on_each_pair's_order": {"agree": 0, "disagree": 0, "too_close_to_tell": 1}, "mean_difference": 0.055, "mean_absolute_difference_as_percent_of_the_mean_size": 5.4, "mean_absolute_difference_in_changes_between_members_as_percent_of_their_mean_size": null}, "rev-vdW-DF2 against r²SCAN+rVV10": {"on_each_member's_sign": {"agree": 2, "disagree": 0}, "on_each_pair's_order": {"agree": 0, "disagree": 0, "too_close_to_tell": 1}, "mean_difference": 0.09, "mean_absolute_difference_as_percent_of_the_mean_size": 8.8, "mean_absolute_difference_in_changes_between_members_as_percent_of_their_mean_size": null}, "CCSD(T) on a cluster against r²SCAN+rVV10": {"on_each_member's_sign": {"agree": 2, "disagree": 0}, "on_each_pair's_order": {"agree": 0, "disagree": 0, "too_close_to_tell": 1}, "mean_difference": 0.09, "mean_absolute_difference_as_percent_of_the_mean_size": 8.8, "mean_absolute_difference_in_changes_between_members_as_percent_of_their_mean_size": null}, "RPBE against r²SCAN+rVV10": {"on_each_member's_sign": {"agree": 2, "disagree": 0}, "on_each_pair's_order": {"agree": 0, "disagree": 0, "too_close_to_tell": 1}, "mean_difference": 0.205, "mean_absolute_difference_as_percent_of_the_mean_size": 20.1, "mean_absolute_difference_in_changes_between_members_as_percent_of_their_mean_size": null}}}, {"quantity": "the largest rise on the whole way from the reactants to the products, any desorption included, in eV", "methods_and_checks": ["Plane-wave PAW DFT on slabs in the DFT code, with no zero-point terms. A learned potential proposed the structures, r²SCAN+rVV10 converged them, and any other method is a single point on those. This sort of step hasn't been checked against measurements. Where 17 of our saddles' energies from the gas were set against experiments, mostly for small molecules on silicon and metals, r²SCAN+rVV10 was off by 0.38 eV on average (70% of their mean size), and too low in 16. On the same structures the error was 0.30 eV (55%) in rev-vdW-DF2, 0.28 eV (51%) in RPBE. RPBE has no dispersion term, so can put a state that dispersion binds, as it does a large adsorbed molecule, far too high. The methods' agreement is therefore also counted without it. A value “on a cluster” is a hybrid's on the slab, corrected to the named method on a cluster that is cut from it, and so isn't independent of that hybrid's."], "members": [{"member": "Ge, at a surface Ge atom", "r²SCAN+rVV10": 1.01, "CCSD(T) on a cluster": 1.09, "HSE06-D3(BJ)": 1.06, "rev-vdW-DF2": 1.06, "RPBE": 1.19, "ωB97M-V on a cluster": 1.16}, {"member": "Si, at a surface Si atom", "r²SCAN+rVV10": 1.03, "CCSD(T) on a cluster": 1.13, "HSE06-D3(BJ)": 1.09, "rev-vdW-DF2": 1.16, "RPBE": 1.38, "ωB97M-V": 1.22}], "agreement": {"margin": 0.03, "all methods but CCSD(T) on a cluster and RPBE and ωB97M-V on a cluster": {"on_each_member's_sign": {"agree": 2, "disagree": 0}, "on_each_pair's_order": {"agree": 0, "disagree": 0, "too_close_to_tell": 1}}, "all methods": {"on_each_member's_sign": {"agree": 2, "disagree": 0}, "on_each_pair's_order": {"agree": 0, "disagree": 0, "too_close_to_tell": 1}}, "HSE06-D3(BJ) against r²SCAN+rVV10": {"on_each_member's_sign": {"agree": 2, "disagree": 0}, "on_each_pair's_order": {"agree": 0, "disagree": 0, "too_close_to_tell": 1}, "mean_difference": 0.055, "mean_absolute_difference_as_percent_of_the_mean_size": 5.4, "mean_absolute_difference_in_changes_between_members_as_percent_of_their_mean_size": null}, "rev-vdW-DF2 against r²SCAN+rVV10": {"on_each_member's_sign": {"agree": 2, "disagree": 0}, "on_each_pair's_order": {"agree": 0, "disagree": 0, "too_close_to_tell": 1}, "mean_difference": 0.09, "mean_absolute_difference_as_percent_of_the_mean_size": 8.8, "mean_absolute_difference_in_changes_between_members_as_percent_of_their_mean_size": null}, "CCSD(T) on a cluster against r²SCAN+rVV10": {"on_each_member's_sign": {"agree": 2, "disagree": 0}, "on_each_pair's_order": {"agree": 0, "disagree": 0, "too_close_to_tell": 1}, "mean_difference": 0.09, "mean_absolute_difference_as_percent_of_the_mean_size": 8.8, "mean_absolute_difference_in_changes_between_members_as_percent_of_their_mean_size": null}, "RPBE against r²SCAN+rVV10": {"on_each_member's_sign": {"agree": 2, "disagree": 0}, "on_each_pair's_order": {"agree": 0, "disagree": 0, "too_close_to_tell": 1}, "mean_difference": 0.265, "mean_absolute_difference_as_percent_of_the_mean_size": 26.0, "mean_absolute_difference_in_changes_between_members_as_percent_of_their_mean_size": null}}}, {"quantity": "the saddle's energy from the gas, in eV", "methods_and_checks": ["Plane-wave PAW DFT on slabs in the DFT code, with no zero-point terms. A learned potential proposed the structures, r²SCAN+rVV10 converged them, and any other method is a single point on those. This sort of step hasn't been checked against measurements. Where 17 of our saddles' energies from the gas were set against experiments, mostly for small molecules on silicon and metals, r²SCAN+rVV10 was off by 0.38 eV on average (70% of their mean size), and too low in 16. On the same structures the error was 0.30 eV (55%) in rev-vdW-DF2, 0.28 eV (51%) in RPBE. RPBE has no dispersion term, so can put a state that dispersion binds, as it does a large adsorbed molecule, far too high. The methods' agreement is therefore also counted without it. A value “on a cluster” is a hybrid's on the slab, corrected to the named method on a cluster that is cut from it, and so isn't independent of that hybrid's."], "members": [{"member": "Ge, at a surface Ge atom", "r²SCAN+rVV10": 0.49, "CCSD(T) on a cluster": 0.6, "HSE06-D3(BJ)": 0.39, "rev-vdW-DF2": 0.59, "RPBE": 1.19, "ωB97M-V on a cluster": 0.67}, {"member": "Si, at a surface Si atom", "r²SCAN+rVV10": 0.62, "CCSD(T) on a cluster": 0.78, "HSE06-D3(BJ)": 0.5, "rev-vdW-DF2": 0.76, "RPBE": 1.38, "ωB97M-V": 0.86}], "agreement": {"margin": 0.03, "all methods but CCSD(T) on a cluster and RPBE and ωB97M-V on a cluster": {"on_each_member's_sign": {"agree": 2, "disagree": 0}, "on_each_pair's_order": {"agree": 1, "disagree": 0}}, "all methods": {"on_each_member's_sign": {"agree": 2, "disagree": 0}, "on_each_pair's_order": {"agree": 1, "disagree": 0}}, "HSE06-D3(BJ) against r²SCAN+rVV10": {"on_each_member's_sign": {"agree": 2, "disagree": 0}, "on_each_pair's_order": {"agree": 1, "disagree": 0}, "mean_difference": -0.11, "mean_absolute_difference_as_percent_of_the_mean_size": 19.8, "mean_absolute_difference_in_changes_between_members_as_percent_of_their_mean_size": 15.4}, "rev-vdW-DF2 against r²SCAN+rVV10": {"on_each_member's_sign": {"agree": 2, "disagree": 0}, "on_each_pair's_order": {"agree": 1, "disagree": 0}, "mean_difference": 0.12, "mean_absolute_difference_as_percent_of_the_mean_size": 21.6, "mean_absolute_difference_in_changes_between_members_as_percent_of_their_mean_size": 30.8}, "CCSD(T) on a cluster against r²SCAN+rVV10": {"on_each_member's_sign": {"agree": 2, "disagree": 0}, "on_each_pair's_order": {"agree": 1, "disagree": 0}, "mean_difference": 0.135, "mean_absolute_difference_as_percent_of_the_mean_size": 24.3, "mean_absolute_difference_in_changes_between_members_as_percent_of_their_mean_size": 38.5}, "RPBE against r²SCAN+rVV10": {"on_each_member's_sign": {"agree": 2, "disagree": 0}, "on_each_pair's_order": {"agree": 1, "disagree": 0}, "mean_difference": 0.73, "mean_absolute_difference_as_percent_of_the_mean_size": 131.5, "mean_absolute_difference_in_changes_between_members_as_percent_of_their_mean_size": 46.2}}}, {"quantity": "the adsorption energy, in eV", "methods_and_checks": ["Plane-wave PAW DFT on slabs in the DFT code, with no zero-point terms. A learned potential proposed the structures, r²SCAN+rVV10 converged them, and any other method is a single point on those. This sort of step hasn't been checked against measurements. Where 17 of our saddles' energies from the gas were set against experiments, mostly for small molecules on silicon and metals, r²SCAN+rVV10 was off by 0.38 eV on average (70% of their mean size), and too low in 16. On the same structures the error was 0.30 eV (55%) in rev-vdW-DF2, 0.28 eV (51%) in RPBE. RPBE has no dispersion term, so can put a state that dispersion binds, as it does a large adsorbed molecule, far too high. The methods' agreement is therefore also counted without it. A value “on a cluster” is a hybrid's on the slab, corrected to the named method on a cluster that is cut from it, and so isn't independent of that hybrid's."], "members": [{"member": "Ge, at a surface Ge atom", "r²SCAN+rVV10": -0.52, "CCSD(T) on a cluster": -0.49, "HSE06-D3(BJ)": -0.67, "rev-vdW-DF2": -0.47, "RPBE": 0.04, "ωB97M-V on a cluster": -0.49}, {"member": "Si, at a surface Si atom", "r²SCAN+rVV10": -0.42, "CCSD(T) on a cluster": -0.35, "HSE06-D3(BJ)": -0.59, "rev-vdW-DF2": -0.4, "RPBE": 0.09, "ωB97M-V": -0.35}], "agreement": {"margin": 0.03, "all methods but CCSD(T) on a cluster and RPBE and ωB97M-V on a cluster": {"on_each_member's_sign": {"agree": 2, "disagree": 0}, "on_each_pair's_order": {"agree": 1, "disagree": 0}}, "all methods": {"on_each_member's_sign": {"agree": 0, "disagree": 2}, "on_each_pair's_order": {"agree": 1, "disagree": 0}}, "HSE06-D3(BJ) against r²SCAN+rVV10": {"on_each_member's_sign": {"agree": 2, "disagree": 0}, "on_each_pair's_order": {"agree": 1, "disagree": 0}, "mean_difference": -0.16, "mean_absolute_difference_as_percent_of_the_mean_size": 34.0, "mean_absolute_difference_in_changes_between_members_as_percent_of_their_mean_size": 20.0}, "rev-vdW-DF2 against r²SCAN+rVV10": {"on_each_member's_sign": {"agree": 2, "disagree": 0}, "on_each_pair's_order": {"agree": 1, "disagree": 0}, "mean_difference": 0.035, "mean_absolute_difference_as_percent_of_the_mean_size": 7.4, "mean_absolute_difference_in_changes_between_members_as_percent_of_their_mean_size": 30.0}, "CCSD(T) on a cluster against r²SCAN+rVV10": {"on_each_member's_sign": {"agree": 2, "disagree": 0}, "on_each_pair's_order": {"agree": 1, "disagree": 0}, "mean_difference": 0.05, "mean_absolute_difference_as_percent_of_the_mean_size": 10.6, "mean_absolute_difference_in_changes_between_members_as_percent_of_their_mean_size": 40.0}, "RPBE against r²SCAN+rVV10": {"on_each_member's_sign": {"agree": 0, "disagree": 2}, "on_each_pair's_order": {"agree": 1, "disagree": 0}, "mean_difference": 0.535, "mean_absolute_difference_as_percent_of_the_mean_size": 113.8, "mean_absolute_difference_in_changes_between_members_as_percent_of_their_mean_size": 50.0}}}, {"quantity": "the reaction energy, in eV", "methods_and_checks": ["Plane-wave PAW DFT on slabs in the DFT code, with no zero-point terms. A learned potential proposed the structures, r²SCAN+rVV10 converged them, and any other method is a single point on those. This sort of step hasn't been checked against measurements. Where 17 of our saddles' energies from the gas were set against experiments, mostly for small molecules on silicon and metals, r²SCAN+rVV10 was off by 0.38 eV on average (70% of their mean size), and too low in 16. On the same structures the error was 0.30 eV (55%) in rev-vdW-DF2, 0.28 eV (51%) in RPBE. RPBE has no dispersion term, so can put a state that dispersion binds, as it does a large adsorbed molecule, far too high. The methods' agreement is therefore also counted without it. A value “on a cluster” is a hybrid's on the slab, corrected to the named method on a cluster that is cut from it, and so isn't independent of that hybrid's."], "members": [{"member": "Ge, at a surface Ge atom", "r²SCAN+rVV10": -1.15, "CCSD(T) on a cluster": -1.21, "HSE06-D3(BJ)": -1.33, "rev-vdW-DF2": -0.83, "RPBE": -0.23, "ωB97M-V on a cluster": -1.11}, {"member": "Si, at a surface Si atom", "r²SCAN+rVV10": -0.97, "CCSD(T) on a cluster": -0.96, "HSE06-D3(BJ)": -1.16, "rev-vdW-DF2": -0.67, "RPBE": -0.04, "ωB97M-V": -0.87}], "agreement": {"margin": 0.03, "all methods but CCSD(T) on a cluster and RPBE and ωB97M-V on a cluster": {"on_each_member's_sign": {"agree": 2, "disagree": 0}, "on_each_pair's_order": {"agree": 1, "disagree": 0}}, "all methods": {"on_each_member's_sign": {"agree": 2, "disagree": 0}, "on_each_pair's_order": {"agree": 1, "disagree": 0}}, "HSE06-D3(BJ) against r²SCAN+rVV10": {"on_each_member's_sign": {"agree": 2, "disagree": 0}, "on_each_pair's_order": {"agree": 1, "disagree": 0}, "mean_difference": -0.185, "mean_absolute_difference_as_percent_of_the_mean_size": 17.5, "mean_absolute_difference_in_changes_between_members_as_percent_of_their_mean_size": 5.6}, "rev-vdW-DF2 against r²SCAN+rVV10": {"on_each_member's_sign": {"agree": 2, "disagree": 0}, "on_each_pair's_order": {"agree": 1, "disagree": 0}, "mean_difference": 0.31, "mean_absolute_difference_as_percent_of_the_mean_size": 29.2, "mean_absolute_difference_in_changes_between_members_as_percent_of_their_mean_size": 11.1}, "CCSD(T) on a cluster against r²SCAN+rVV10": {"on_each_member's_sign": {"agree": 2, "disagree": 0}, "on_each_pair's_order": {"agree": 1, "disagree": 0}, "mean_difference": -0.025, "mean_absolute_difference_as_percent_of_the_mean_size": 3.3, "mean_absolute_difference_in_changes_between_members_as_percent_of_their_mean_size": 38.9}, "RPBE against r²SCAN+rVV10": {"on_each_member's_sign": {"agree": 2, "disagree": 0}, "on_each_pair's_order": {"agree": 1, "disagree": 0}, "mean_difference": 0.925, "mean_absolute_difference_as_percent_of_the_mean_size": 87.3, "mean_absolute_difference_in_changes_between_members_as_percent_of_their_mean_size": 5.6}}}]}